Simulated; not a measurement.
{"formula": "InAl7N8", "space_group": "Cm", "property": "band gap", "method": {"name": "HSE06, without phonons or spin–orbit coupling, but for the values that name the coupling", "program": "dft"}, "notes": ["Whether the gap is direct is left open, since the calculated cell is nearly 4 copies of a smaller one, whose bands it folds together."], "structure": {"cell": {"a": 10.17, "b": 6.314, "c": 7.463, "beta": 132.77}, "sites": [["In", "2a", 0, 0, 0], ["Al", "2a", 0.0872, 0, 0.6678], ["Al", "2a", 0.5007, 0, 0.0077], ["Al", "2a", 0.5767, 0, 0.6676], ["Al", "4b", 0.2497, 0.2528, 0.5039], ["Al", "4b", 0.3372, 0.2498, 0.1753], ["N", "2a", 0.2086, 0, 0.0022], ["N", "2a", 0.277, 0, 0.6696], ["N", "2a", 0.6919, 0, 0.0059], ["N", "2a", 0.7505, 0, 0.6437], ["N", "4b", 0.0273, 0.2674, 0.1858], ["N", "4b", 0.4389, 0.2528, 0.5055]], "relaxed_in": "r²SCAN", "starting_structure": "an ordered model of a disordered alloy, made by putting other elements into a structure from the Materials Project or the Crystallography Open Database and relaxing it with the learned potential PET-OMat"}, "values": {"band_gap_eV": 4.53, "gap_type": null, "least_direct_gap_eV": null, "band_gap_with_spin_orbit_eV": 4.52}, "ground_state": {"method": "r²SCAN", "program": "dft", "energy_above_hull_meV_per_atom": 46, "band_gap_eV": 3.78, "magnetic_order": "none"}, "notes_on_the_results": {"notes": ["The gap with spin–orbit coupling is HSE06's, less the 0.01 eV that the coupling takes from the gap in r²SCAN on this structure."], "on_the_method": {"known_error": "In our tests on crystals other than halides to which it gave 4 to 6 eV, HSE06 missed 14 measured band gaps by 0.4 eV on average, nearly always too narrow, and 28 edges of absorption by as much, either way."}}, "run_times": {"this_property": ["HSE06 single point (16 atoms, 32 k-points): 21 s on 16 vCPUs (Intel Xeon).", "r²SCAN+SOC single point with band energies (16 atoms, 63 k-points, with a search for the band edges over many further k-points): 18 s on 16 vCPUs (AMD EPYC).", "Together these used 10 vCPU-minutes.", "Of these, the runs added for a study of the band edges with spin–orbit coupling (methods run: r²SCAN+SOC) used 4.8 vCPU-minutes.", "A calculation may also rest on runs that weren't added for it."]}}